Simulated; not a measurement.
{"material": "amorphous Hf₀.₈Ti₀.₂O₁.₄₅N₀.₃₆ on Ge", "family": "amorphous insulators on silicon, germanium and other cubic channels", "design": {"channel": "Ge", "host": "Hf", "guest": "Ti", "share": 0.2, "nitrogen": 0.2}, "what": "one periodic stack of amorphous Hf₀.₈Ti₀.₂O₁.₄₅N₀.₃₆ and Ge(001), with two interfaces", "formula": "Hf36Ti9Ge88N20O76", "method": "A stack is periodic, with two abrupt interfaces on Ge(001), and has no native oxide, interlayer, hydrogen or fixed charge. The insulator has just enough extra anions to take the electrons of the faces' cut bonds. The insulator was melted and quenched between the faces by the learned potential PET-MAD, with every mass set to 25 u, under restraints that keep the channel whole, its back bonds free of anions, the anions apart and the film unpolarised. Then r²SCAN relaxed it for up to about eight steps at one k-point, with the channel's inner planes held, and lined up the two sides by the potentials at their atoms. The insulator's edges are medians over 6 cells of the glass alone, which PET-MAD quenched and r²SCAN relaxed. They are from PBE0 with 1/ε∞ of exact exchange, in one snapshot of PET-MAD's zero-point and 300 K vibrations. The channel's edges are HSE06's at r²SCAN's lattice, with the valence edge raised as spin–orbit coupling raises r²SCAN's. The code is our DFT code, but for the channel's lattice and spin–orbit shift and the glass's ε∞, which are VASP's.", "check_against_measurements": {"summary": "This method failed its check, against internal photoemission from one group on 12 channels and photoemission from seven groups on silicon. Between channels, a change in the insulator's conduction edge over the channel's valence edge was 0.68 eV off (root mean square), where 0.5 was allowed and predicting no change gives 0.70. A change of insulator was 0.69 eV off for electrons, against 0.64, and 0.87 for holes, against 0.92. Without silica, both were about twice as far off as predicting no change. Against internal photoemission, the conduction edges of insulators other than silica lay 0.5 eV too low on silicon, on average, and 0.5 eV too high on germanium. Barriers for holes were 0.7 eV too high on average, and Al₂O₃'s and HfO₂'s on silicon 0.9 to 2.3 eV too high. Nine of the alloy channels weren't compared, SiGe among them. The channel's gap, which the barrier for electrons subtracts, is unchecked, as are the density, the permittivity and the bonds.", "properties": {}}, "caveats": ["The potential feels no long-range field, and it sets where the ions near the interface end up, and so the interface's dipole. Melting eight pairs again in r²SCAN moved their mean barriers by up to 0.7 eV, and the standard errors leave that out.", "A stack has a gap if r²SCAN gives it over 0.3 eV at its one k-point. The others are averaged in, and the mean is unsound if they are the majority.", "By our own rule, a cell is partly crystallised if its cations' strongest Bragg peak is over half a perfect crystal's. Glassy ones have 0.15 to 0.4 of it, and some lie between.", "The hybrid's gaps of these glasses can miss those of real films by about 2 eV either way. Silica's is 9.9 eV against a measured 8.9 (Afanas'ev and Stesmans, 2000)."], "against_photoemission": "This very pair wasn't compared. In the check's HfO₂ on Ge, the insulator's conduction edge over the channel's valence edge is 0.52 eV above one group's measured value, and the barrier for holes is within 0.1 eV of what follows from that group's gap of the insulator. Nitrogen moves the valence edge, and this design may miss by another amount.", "this_stack": {"electron_barrier_ev": 1.583, "hole_barrier_ev": 2.272, "r2scan_gap_at_one_k_point_ev": 0.36}, "mean_of_all_stacks": {"electron_barrier_ev": 1.521, "hole_barrier_ev": 2.332, "percent_with_a_gap": 80.0}, "partly_crystallised": false, "strongest_bragg_peak_of_the_cations": 0.221, "mean_atom_of_the_channel_faces": {"bonds_to_insulator_anions": 1.875, "bonds_to_insulator_cations": 0.125, "bonds_along_the_face": 0.125, "share_with_under_four_bonds": 0.062}, "largest_force_left_ev_angstrom": 0.043, "quench_ps": 13.8, "structure_from_learned_potential": {"lattice_angstrom": [[11.361, 0.0, 0.0], [0.0, 11.361, 0.0], [0.0, 0.0, 31.183]], "sites_fractional": [["Ge", 0.0218, 0.0365, 0.4664], ["Ge", 0.1939, 0.2137, 0.4684], ["Ge", 0.0115, 0.5176, 0.4573], ["Ge", 0.3053, 0.7987, 0.4594], ["Ge", 0.5187, 0.0142, 0.4495], ["Ge", 0.7072, 0.2339, 0.464], ["Ge", 0.5181, 0.5231, 0.4558], ["Ge", 0.7206, 0.7162, 0.4547], ["Ge", 0.119, 0.3629, 0.414], ["Ge", 0.3672, 0.1391, 0.4149], ["Ge", 0.13, 0.8873, 0.4183], ["Ge", 0.3804, 0.6377, 0.4106], ["Ge", 0.6156, 0.3719, 0.4107], ["Ge", 0.8725, 0.1348, 0.4174], ["Ge", 0.6264, 0.8685, 0.4063], ["Ge", 0.879, 0.6311, 0.409], ["Ge", 0.9947, 0.2489, 0.3657], ["Ge", 0.2525, 0.0043, 0.3674], ["Ge", 0.0074, 0.7595, 0.3669], ["Ge", 0.249, 0.4996, 0.3688], ["Ge", 0.494, 0.2502, 0.3647], ["Ge", 0.7569, 0.0021, 0.3668], ["Ge", 0.4996, 0.751, 0.3617], ["Ge", 0.7517, 0.4971, 0.3663], ["Ge", 0.125, 0.125, 0.3188], ["Ge", 0.375, 0.375, 0.3188], ["Ge", 0.125, 0.625, 0.3188], ["Ge", 0.375, 0.875, 0.3188], ["Ge", 0.625, 0.125, 0.3188], ["Ge", 0.875, 0.375, 0.3188], ["Ge", 0.625, 0.625, 0.3188], ["Ge", 0.875, 0.875, 0.3188], ["Ge", 0.0, 0.0, 0.2732], ["Ge", 0.25, 0.25, 0.2732], ["Ge", 0.0, 0.5, 0.2732], ["Ge", 0.25, 0.75, 0.2732], ["Ge", 0.5, 0.0, 0.2732], ["Ge", 0.75, 0.25, 0.2732], ["Ge", 0.5, 0.5, 0.2732], ["Ge", 0.75, 0.75, 0.2732], ["Ge", 0.125, 0.375, 0.2277], ["Ge", 0.375, 0.125, 0.2277], ["Ge", 0.125, 0.875, 0.2277], ["Ge", 0.375, 0.625, 0.2277], ["Ge", 0.625, 0.375, 0.2277], ["Ge", 0.875, 0.125, 0.2277], ["Ge", 0.625, 0.875, 0.2277], ["Ge", 0.875, 0.625, 0.2277], ["Ge", 0.0, 0.25, 0.1822], ["Ge", 0.25, 0.0, 0.1822], ["Ge", 0.0, 0.75, 0.1822], ["Ge", 0.25, 0.5, 0.1822], ["Ge", 0.5, 0.25, 0.1822], ["Ge", 0.75, 0.0, 0.1822], ["Ge", 0.5, 0.75, 0.1822], ["Ge", 0.75, 0.5, 0.1822], ["Ge", 0.125, 0.125, 0.1366], ["Ge", 0.375, 0.375, 0.1366], ["Ge", 0.125, 0.625, 0.1366], ["Ge", 0.375, 0.875, 0.1366], ["Ge", 0.625, 0.125, 0.1366], ["Ge", 0.875, 0.375, 0.1366], ["Ge", 0.625, 0.625, 0.1366], ["Ge", 0.875, 0.875, 0.1366], ["Ge", 0.0112, 0.9894, 0.0922], ["Ge", 0.2506, 0.2475, 0.0894], ["Ge", 0.0001, 0.5051, 0.0902], ["Ge", 0.255, 0.7449, 0.0907], ["Ge", 0.5072, 0.9974, 0.0876], ["Ge", 0.7462, 0.2474, 0.0943], ["Ge", 0.5081, 0.493, 0.0919], ["Ge", 0.7467, 0.7509, 0.0885], ["Ge", 0.1317, 0.3859, 0.0456], ["Ge", 0.3754, 0.1182, 0.0429], ["Ge", 0.1251, 0.8577, 0.0432], ["Ge", 0.3943, 0.6257, 0.0484], ["Ge", 0.6172, 0.3546, 0.0462], ["Ge", 0.873, 0.1159, 0.0567], ["Ge", 0.6366, 0.8778, 0.0369], ["Ge", 0.873, 0.6266, 0.0431], ["Ge", 0.9796, 0.2595, 0.0151], ["Ge", 0.2733, 0.9666, 0.0003], ["Ge", 0.9721, 0.7682, 0.9933], ["Ge", 0.2826, 0.4933, 0.0035], ["Ge", 0.4671, 0.2649, 0.9939], ["Ge", 0.7945, 0.9943, 0.9987], ["Ge", 0.4859, 0.7631, 0.9944], ["Ge", 0.757, 0.4716, 0.0074], ["Hf", 0.6452, 0.7908, 0.5984], ["N", 0.8065, 0.9558, 0.5853], ["O", 0.3678, 0.8228, 0.878], ["O", 0.6915, 0.4683, 0.6679], ["O", 0.5833, 0.6608, 0.8564], ["O", 0.1943, 0.6443, 0.8783], ["O", 0.4274, 0.3885, 0.6561], ["O", 0.2227, 0.042, 0.9525], ["Hf", 0.2908, 0.7284, 0.926], ["O", 0.9305, 0.1808, 0.7513], ["Hf", 0.4361, 0.4282, 0.8225], ["O", 0.2718, 0.4005, 0.8552], ["O", 0.468, 0.2279, 0.7066], ["O", 0.6759, 0.111, 0.7658], ["O", 0.5987, 0.896, 0.5476], ["Hf", 0.3096, 0.9924, 0.8894], ["O", 0.4671, 0.9055, 0.7259], ["N", 0.3331, 0.9395, 0.5876], ["N", 0.7157, 0.627, 0.5822], ["O", 0.3505, 0.1748, 0.867], ["O", 0.5007, 0.7013, 0.9366], ["O", 0.5513, 0.2744, 0.8316], ["Ti", 0.0569, 0.6938, 0.6376], ["Ti", 0.308, 0.1516, 0.8077], ["O", 0.9372, 0.1293, 0.8948], ["Hf", 0.4173, 0.8545, 0.541], ["O", 0.4738, 0.7344, 0.5852], ["O", 0.3337, 0.4891, 0.5801], ["O", 0.4543, 0.0865, 0.7844], ["N", 0.1401, 0.5779, 0.4883], ["Hf", 0.8017, 0.9233, 0.8577], ["O", 0.255, 0.1858, 0.6496], ["Hf", 0.8301, 0.1063, 0.6285], ["N", 0.3605, 0.8501, 0.9743], ["O", 0.7604, 0.5312, 0.8024], ["O", 0.1684, 0.2853, 0.9178], ["O", 0.0208, 0.7448, 0.5713], ["N", 0.6438, 0.0886, 0.4826], ["O", 0.1632, 0.8506, 0.9162], ["O", 0.6869, 0.2843, 0.9081], ["Hf", 0.7532, 0.4989, 0.5313], ["O", 0.2753, 0.9885, 0.8234], ["O", 0.5452, 0.8556, 0.648], ["O", 0.2479, 0.5902, 0.9615], ["O", 0.227, 0.6857, 0.6248], ["O", 0.4716, 0.2144, 0.9378], ["O", 0.6776, 0.303, 0.7231], ["O", 0.4171, 0.4644, 0.4922], ["Hf", 0.1647, 0.5295, 0.8299], ["N", 0.1148, 0.3128, 0.7334], ["Hf", 0.5447, 0.2458, 0.7646], ["Hf", 0.5805, 0.7529, 0.7013], ["O", 0.6569, 0.5328, 0.9708], ["N", 0.4167, 0.9133, 0.4766], ["O", 0.913, 0.4489, 0.7353], ["Hf", 0.0407, 0.0159, 0.9343], ["O", 0.8417, 0.3021, 0.812], ["O", 0.0923, 0.4817, 0.565], ["Hf", 0.5765, 0.1705, 0.8819], ["O", 0.992, 0.6935, 0.9442], ["Ti", 0.0387, 0.6084, 0.5341], ["Hf", 0.5483, 0.83, 0.8837], ["Hf", 0.729, 0.4685, 0.7411], ["N", 0.9617, 0.5527, 0.6467], ["O", 0.3346, 0.5631, 0.8035], ["Ti", 0.812, 0.1401, 0.7992], ["Hf", 0.2653, 0.4577, 0.5237], ["Hf", 0.5904, 0.3136, 0.6664], ["O", 0.8596, 0.3508, 0.9865], ["O", 0.7753, 0.8129, 0.4945], ["O", 0.0477, 0.3863, 0.8232], ["O", 0.8416, 0.0084, 0.6801], ["O", 0.9368, 0.3508, 0.896], ["Hf", 0.035, 0.7334, 0.8842], ["Hf", 0.0887, 0.4964, 0.7066], ["Ti", 0.0982, 0.1398, 0.7493], ["Hf", 0.0804, 0.7604, 0.7559], ["O", 0.0548, 0.0095, 0.6013], ["O", 0.6962, 0.8658, 0.7352], ["Hf", 0.296, 0.9489, 0.7311], ["N", 0.6443, 0.5946, 0.4834], ["N", 0.3647, 0.3795, 0.976], ["Hf", 0.3166, 0.5246, 0.6402], ["Hf", 0.2191, 0.0332, 0.6226], ["N", 0.2547, 0.9212, 0.6713], ["Hf", 0.8355, 0.236, 0.9328], ["O", 0.9658, 0.9033, 0.8842], ["O", 0.964, 0.8155, 0.6504], ["O", 0.3654, 0.2987, 0.7838], ["N", 0.9458, 0.9837, 0.5151], ["N", 0.9244, 0.9172, 0.9769], ["O", 0.137, 0.0651, 0.8799], ["Hf", 0.0128, 0.3968, 0.6134], ["Ti", 0.8416, 0.8504, 0.6904], ["O", 0.264, 0.1284, 0.7365], ["Hf", 0.6797, 0.6932, 0.7997], ["O", 0.1126, 0.9606, 0.7564], ["O", 0.9915, 0.5842, 0.853], ["O", 0.7483, 0.0991, 0.9605], ["O", 0.7579, 0.5227, 0.8912], ["Hf", 0.3343, 0.3241, 0.912], ["N", 0.9084, 0.5424, 0.5055], ["N", 0.4247, 0.663, 0.6803], ["N", 0.1277, 0.1664, 0.8066], ["O", 0.4921, 0.005, 0.8914], ["O", 0.6976, 0.6349, 0.7334], ["O", 0.7285, 0.3333, 0.5081], ["Hf", 0.6009, 0.5505, 0.9108], ["Hf", 0.8678, 0.4593, 0.8501], ["Ti", 0.9664, 0.911, 0.5697], ["O", 0.4742, 0.4428, 0.8882], ["O", 0.9988, 0.1671, 0.9697], ["O", 0.2798, 0.4898, 0.7165], ["O", 0.298, 0.7466, 0.5134], ["N", 0.9044, 0.016, 0.8104], ["O", 0.5135, 0.7071, 0.7652], ["O", 0.2629, 0.7804, 0.7526], ["Hf", 0.2917, 0.2947, 0.6957], ["O", 0.8151, 0.7686, 0.8288], ["Hf", 0.5818, 0.9617, 0.7697], ["O", 0.0818, 0.7986, 0.8204], ["Ti", 0.9808, 0.3305, 0.7685], ["O", 0.9485, 0.2347, 0.6254], ["Hf", 0.3604, 0.637, 0.7427], ["Ti", 0.7884, 0.5525, 0.6279], ["Hf", 0.7483, 0.9663, 0.5198], ["O", 0.7357, 0.7435, 0.6593], ["O", 0.7129, 0.0882, 0.8513], ["O", 0.1079, 0.6744, 0.6967], ["Hf", 0.3672, 0.8048, 0.6363], ["O", 0.9213, 0.7963, 0.7357], ["N", 0.2206, 0.2888, 0.5163], ["O", 0.6136, 0.8732, 0.8237], ["O", 0.1065, 0.5847, 0.771], ["Hf", 0.0665, 0.2456, 0.8703], ["O", 0.5541, 0.4364, 0.7712], ["O", 0.6798, 0.1947, 0.634], ["N", 0.1648, 0.4191, 0.6526], ["O", 0.8353, 0.4336, 0.5899], ["Hf", 0.0767, 0.9771, 0.825], ["O", 0.7018, 0.8699, 0.9075]]}, "structure_after_r2scan": {"lattice_angstrom": [[11.361, 0.0, 0.0], [0.0, 11.361, 0.0], [0.0, 0.0, 31.183]], "sites_fractional": [["Ge", 0.0186, 0.0359, 0.4655], ["Ge", 0.1836, 0.2125, 0.4703], ["Ge", 0.0073, 0.5196, 0.4557], ["Ge", 0.3034, 0.8003, 0.4571], ["Ge", 0.5159, 0.0166, 0.4486], ["Ge", 0.7056, 0.235, 0.4622], ["Ge", 0.5155, 0.5232, 0.454], ["Ge", 0.7176, 0.7183, 0.4539], ["Ge", 0.1215, 0.3658, 0.4118], ["Ge", 0.3633, 0.1428, 0.4131], ["Ge", 0.1283, 0.8889, 0.4178], ["Ge", 0.3801, 0.6394, 0.4101], ["Ge", 0.6127, 0.3713, 0.41], ["Ge", 0.8725, 0.1374, 0.4175], ["Ge", 0.6273, 0.8708, 0.4046], ["Ge", 0.8736, 0.6316, 0.4064], ["Ge", 0.9957, 0.249, 0.3653], ["Ge", 0.2517, 0.004, 0.3669], ["Ge", 0.0075, 0.7593, 0.3666], ["Ge", 0.2506, 0.5016, 0.3679], ["Ge", 0.4936, 0.249, 0.3637], ["Ge", 0.7589, 0.0049, 0.3666], ["Ge", 0.4999, 0.7513, 0.3614], ["Ge", 0.7488, 0.4947, 0.3655], ["Ge", 0.125, 0.125, 0.3188], ["Ge", 0.375, 0.375, 0.3188], ["Ge", 0.125, 0.625, 0.3188], ["Ge", 0.375, 0.875, 0.3188], ["Ge", 0.625, 0.125, 0.3188], ["Ge", 0.875, 0.375, 0.3188], ["Ge", 0.625, 0.625, 0.3188], ["Ge", 0.875, 0.875, 0.3188], ["Ge", 0.0, 0.0, 0.2732], ["Ge", 0.25, 0.25, 0.2732], ["Ge", 0.0, 0.5, 0.2732], ["Ge", 0.25, 0.75, 0.2732], ["Ge", 0.5, 0.0, 0.2732], ["Ge", 0.75, 0.25, 0.2732], ["Ge", 0.5, 0.5, 0.2732], ["Ge", 0.75, 0.75, 0.2732], ["Ge", 0.125, 0.375, 0.2277], ["Ge", 0.375, 0.125, 0.2277], ["Ge", 0.125, 0.875, 0.2277], ["Ge", 0.375, 0.625, 0.2277], ["Ge", 0.625, 0.375, 0.2277], ["Ge", 0.875, 0.125, 0.2277], ["Ge", 0.625, 0.875, 0.2277], ["Ge", 0.875, 0.625, 0.2277], ["Ge", 0.0, 0.25, 0.1822], ["Ge", 0.25, 0.0, 0.1822], ["Ge", 0.0, 0.75, 0.1822], ["Ge", 0.25, 0.5, 0.1822], ["Ge", 0.5, 0.25, 0.1822], ["Ge", 0.75, 0.0, 0.1822], ["Ge", 0.5, 0.75, 0.1822], ["Ge", 0.75, 0.5, 0.1822], ["Ge", 0.125, 0.125, 0.1366], ["Ge", 0.375, 0.375, 0.1366], ["Ge", 0.125, 0.625, 0.1366], ["Ge", 0.375, 0.875, 0.1366], ["Ge", 0.625, 0.125, 0.1366], ["Ge", 0.875, 0.375, 0.1366], ["Ge", 0.625, 0.625, 0.1366], ["Ge", 0.875, 0.875, 0.1366], ["Ge", 0.0096, 0.9894, 0.092], ["Ge", 0.2498, 0.2492, 0.0893], ["Ge", 0.9998, 0.5049, 0.0904], ["Ge", 0.2536, 0.7473, 0.0897], ["Ge", 0.5061, 0.9986, 0.0877], ["Ge", 0.7455, 0.2469, 0.094], ["Ge", 0.5071, 0.493, 0.0917], ["Ge", 0.7465, 0.7502, 0.0888], ["Ge", 0.1298, 0.3862, 0.0446], ["Ge", 0.3746, 0.1201, 0.0424], ["Ge", 0.1222, 0.8601, 0.0407], ["Ge", 0.392, 0.6245, 0.0475], ["Ge", 0.6156, 0.3537, 0.0452], ["Ge", 0.8719, 0.1159, 0.0557], ["Ge", 0.6352, 0.8779, 0.0372], ["Ge", 0.8724, 0.6264, 0.043], ["Ge", 0.9792, 0.2584, 0.0144], ["Ge", 0.2728, 0.9696, 0.9995], ["Ge", 0.9658, 0.7668, 0.9915], ["Ge", 0.279, 0.4949, 0.0028], ["Ge", 0.4621, 0.2662, 0.9923], ["Ge", 0.7908, 0.995, 0.9983], ["Ge", 0.4838, 0.7635, 0.9945], ["Ge", 0.7564, 0.471, 0.0077], ["Hf", 0.6416, 0.7963, 0.5964], ["N", 0.8, 0.9585, 0.5834], ["O", 0.3585, 0.8357, 0.8818], ["O", 0.6859, 0.4754, 0.6658], ["O", 0.5761, 0.663, 0.8548], ["O", 0.1875, 0.6524, 0.8773], ["O", 0.4244, 0.3931, 0.6529], ["O", 0.2249, 0.0402, 0.9499], ["Hf", 0.2776, 0.7355, 0.9275], ["O", 0.9303, 0.1865, 0.749], ["Hf", 0.4357, 0.4377, 0.8218], ["O", 0.2724, 0.4134, 0.855], ["O", 0.4644, 0.239, 0.7059], ["O", 0.6741, 0.1174, 0.7624], ["O", 0.596, 0.896, 0.5435], ["Hf", 0.3133, 0.0097, 0.8873], ["O", 0.4621, 0.9145, 0.7245], ["N", 0.3265, 0.942, 0.5845], ["N", 0.713, 0.6331, 0.5798], ["O", 0.3532, 0.1844, 0.8643], ["O", 0.5037, 0.7054, 0.9367], ["O", 0.5546, 0.2861, 0.8293], ["Ti", 0.0532, 0.6996, 0.6352], ["Ti", 0.3082, 0.1575, 0.8035], ["O", 0.9313, 0.1264, 0.8953], ["Hf", 0.4136, 0.8553, 0.5388], ["O", 0.47, 0.7386, 0.5833], ["O", 0.3311, 0.4957, 0.5778], ["O", 0.4559, 0.0962, 0.7836], ["N", 0.1366, 0.5783, 0.4859], ["Hf", 0.797, 0.9296, 0.856], ["O", 0.2538, 0.1891, 0.648], ["Hf", 0.8264, 0.1112, 0.6261], ["N", 0.3579, 0.8494, 0.9758], ["O", 0.7585, 0.5355, 0.8003], ["O", 0.1648, 0.2865, 0.9138], ["O", 0.019, 0.7482, 0.5688], ["N", 0.6411, 0.0899, 0.4805], ["O", 0.1402, 0.8419, 0.9239], ["O", 0.6847, 0.2847, 0.9075], ["Hf", 0.75, 0.5021, 0.5295], ["O", 0.2754, 0.9962, 0.8224], ["O", 0.5402, 0.862, 0.6457], ["O", 0.2419, 0.5906, 0.9604], ["O", 0.2225, 0.6901, 0.6227], ["O", 0.4658, 0.2154, 0.9361], ["O", 0.6759, 0.3115, 0.7212], ["O", 0.4131, 0.4632, 0.49], ["Hf", 0.1618, 0.5357, 0.8288], ["N", 0.1129, 0.3171, 0.7315], ["Hf", 0.545, 0.255, 0.763], ["Hf", 0.5772, 0.76, 0.6991], ["O", 0.6591, 0.5265, 0.969], ["N", 0.4139, 0.9149, 0.4741], ["O", 0.9112, 0.4546, 0.7328], ["Hf", 0.0377, 0.0126, 0.934], ["O", 0.8402, 0.306, 0.8092], ["O", 0.0894, 0.484, 0.5626], ["Hf", 0.5747, 0.1775, 0.8786], ["O", 0.9694, 0.6874, 0.9426], ["Ti", 0.0357, 0.6113, 0.5321], ["Hf", 0.5419, 0.8332, 0.882], ["Hf", 0.7269, 0.4771, 0.7387], ["N", 0.9583, 0.5587, 0.6437], ["O", 0.3309, 0.569, 0.8013], ["Ti", 0.8122, 0.1447, 0.7949], ["Hf", 0.2633, 0.4615, 0.522], ["Hf", 0.587, 0.3201, 0.6647], ["O", 0.8596, 0.3508, 0.9861], ["O", 0.7793, 0.813, 0.4927], ["O", 0.0473, 0.3884, 0.8215], ["O", 0.8417, 0.0154, 0.6775], ["O", 0.9292, 0.3485, 0.8934], ["Hf", 0.0241, 0.7334, 0.8843], ["Hf", 0.0851, 0.5027, 0.7042], ["Ti", 0.0965, 0.1441, 0.7483], ["Hf", 0.0767, 0.764, 0.7543], ["O", 0.0481, 0.0153, 0.6], ["O", 0.6921, 0.8769, 0.7309], ["Hf", 0.2906, 0.9522, 0.7278], ["N", 0.6408, 0.5971, 0.4815], ["N", 0.3603, 0.3812, 0.9748], ["Hf", 0.3139, 0.5294, 0.6383], ["Hf", 0.215, 0.0391, 0.6195], ["N", 0.2504, 0.9271, 0.6678], ["Hf", 0.8323, 0.2362, 0.9329], ["O", 0.9611, 0.9045, 0.882], ["O", 0.9572, 0.8213, 0.646], ["O", 0.3639, 0.307, 0.7839], ["N", 0.9438, 0.984, 0.5141], ["N", 0.9188, 0.9166, 0.9758], ["O", 0.1325, 0.0633, 0.8786], ["Hf", 0.0102, 0.4014, 0.6113], ["Ti", 0.8378, 0.8569, 0.6877], ["O", 0.2633, 0.1332, 0.7364], ["Hf", 0.6736, 0.6958, 0.7985], ["O", 0.1101, 0.9637, 0.7546], ["O", 0.9868, 0.5854, 0.8515], ["O", 0.7446, 0.0998, 0.9602], ["O", 0.7532, 0.5285, 0.8884], ["Hf", 0.3308, 0.3301, 0.9105], ["N", 0.9042, 0.5478, 0.5032], ["N", 0.4211, 0.6695, 0.6781], ["N", 0.1245, 0.1688, 0.8051], ["O", 0.4939, 0.0114, 0.8882], ["O", 0.696, 0.6437, 0.7318], ["O", 0.7262, 0.3374, 0.5055], ["Hf", 0.5984, 0.5545, 0.9106], ["Hf", 0.8633, 0.4614, 0.8486], ["Ti", 0.9618, 0.9129, 0.5693], ["O", 0.4744, 0.4453, 0.8876], ["O", 0.9995, 0.1664, 0.9688], ["O", 0.2774, 0.495, 0.7134], ["O", 0.296, 0.7464, 0.5108], ["N", 0.9034, 0.0211, 0.8087], ["O", 0.5099, 0.7138, 0.7625], ["O", 0.2583, 0.7845, 0.7491], ["Hf", 0.2884, 0.3005, 0.6934], ["O", 0.8089, 0.7751, 0.8264], ["Hf", 0.5798, 0.9684, 0.7675], ["O", 0.0774, 0.8002, 0.8189], ["Ti", 0.9794, 0.3376, 0.7663], ["O", 0.9435, 0.2403, 0.6224], ["Hf", 0.3574, 0.6411, 0.7407], ["Ti", 0.7843, 0.5583, 0.6258], ["Hf", 0.7458, 0.9667, 0.5175], ["O", 0.7311, 0.7484, 0.6568], ["O", 0.708, 0.0926, 0.8475], ["O", 0.1015, 0.6801, 0.6945], ["Hf", 0.3628, 0.8092, 0.634], ["O", 0.9193, 0.8036, 0.7324], ["N", 0.2149, 0.291, 0.5166], ["O", 0.606, 0.876, 0.8212], ["O", 0.1038, 0.5884, 0.7692], ["Hf", 0.0588, 0.2434, 0.8685], ["O", 0.5507, 0.4472, 0.7689], ["O", 0.6777, 0.2012, 0.6325], ["N", 0.161, 0.4238, 0.6505], ["O", 0.8306, 0.4397, 0.5876], ["Hf", 0.0748, 0.9775, 0.8233], ["O", 0.6957, 0.8726, 0.9047]]}, "definitions": "The barrier for holes is the channel's valence edge less the insulator's, and that for electrons is the insulator's conduction edge less the channel's. By our own rule, the glass's valence edge passes over one filled level for every 20 anions, which in oxides usually puts it 0.2 to 0.7 eV under the highest, and with nitrogen can put it further. Its conduction edge passes over up to as many empty levels that are spread over fewer than ten atoms.", "run_times": ["r²SCAN and HSE06 on the channel's crystal in our DFT code (8 atoms): 44 s on 16 vCPUs (Intel Xeon).", "melt, quench and vibrations of the glass with PET-MAD, 6 runs (99 atoms): 696 to 803 s each on 4 vCPUs (Intel Xeon).", "r²SCAN relaxation of the glass in our DFT code, 6 runs (99 atoms): 232 to 465 s each on 16 vCPUs (AMD EPYC, Intel Xeon).", "levels of the glass in our DFT code, once with HSE06 and twice with dielectric-dependent PBE0, 6 runs (99 atoms): 440 to 989 s each on 16 vCPUs (AMD EPYC, Intel Xeon).", "melt and quench of the insulator on the channel with PET-MAD, 10 runs (229 atoms): 404 to 2,013 s each on 16 vCPUs (AMD EPYC, Intel Xeon).", "r²SCAN relaxation of the stack in our DFT code, 10 runs (229 atoms): 400 to 753 s each on 16 vCPUs (AMD EPYC, Intel Xeon)."]}